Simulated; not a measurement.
{"film": "amorphous In–Ga oxide (In:Ga = 1:5)", "defect": "one added H", "method": "Plane-wave PAW DFT in VASP 6.6.1, with the potentials In_d, Ga_d_GW, Zn, O and H, at 450 eV, in a periodic amorphous cell of about 72 metal atoms, made self-consistent at the one k-point (¼, ¼, ¼). Each run begins with a rough one in PBEsol, which in a charged cell gives a BRMIX warning, as it starts from neutral atoms. Every run is a single point at a structure that r²SCAN relaxed in our DFT code, in a cell that a learned potential had quenched. A defect's structure is a minimum from a search about one site. It needn't be the lowest there, nor its charge the stable one. The cell has one defect for about 100 O, and a uniform background cancels any charge. Its O are matched to the perfect film's by the least movement, which also names any vacant site, and a distance from the defect is from the nearest of that site and its H. The O K edge is the absorption of X-rays by one O's 1s electron, in the dipole approximation, as the mean of three polarisations. The cell is made self-consistent, without spin, with a whole 1s electron or half of one taken from that O and from the cell, in the meta-GGA r²SCAN or LAK. With that density held, the empty levels are found at four special k-points. A line's energy is its level, plus the cost in total energy of the whole hole in the same functional, plus one constant for each method, which puts crystalline ZnO's highest peak at 537.6 eV, the median of seven published spectra, which span 1.1 eV. Lines are Gaussians, 1 eV wide at half height, and there are no vibrations or excitations of a second electron. Everything is for 528 to 548 eV. The edge is where the cross-section first reaches 0.25 Mb, the mean energy is weighted by it, and a peak is a maximum that stands out by 3% of the highest. An initial-state shift is the depth of r²SCAN's 1s level with no hole, less the mean in the perfect cell. For that, the levels of the half of the atoms that lie furthest from the defect are aligned with the perfect cell's. The O is the hydroxyl's, or at a vacancy the one within 4 Å whose level the vacancy changes most, up or down. It's compared with the O at the same site of the perfect film. A film's spectrum would be the mean over all its O. The initial-state shifts aren't corrected for the charged defect's periodic images or background. In, Ga and Zn count as bonded to O within 2.65, 2.35 and 2.5 Å, and to H within 2.45, 2.2 and 2.25, and H to O within 1.3.", "film's_making": "The film is modelled by 8 cubic, periodic and stoichiometric cells of 180 atoms, with no surface and no hydrogen of their own. A learned potential cooled each from a melt, at 10 K/ps from 1,900 to 700 K, at no pressure. r²SCAN relaxed the cells to zero pressure, though a cube keeps a shear stress of about 1 GPa, and aged them: it put a vacancy (neutral, and +2) or a proton at each O, or a hydride beside each metal atom, relaxed, undid that and relaxed again, and kept any form that was over 0.04 eV lower with no O–O or metal–metal bond. A wider search can still find lower ones. A sputtered or ALD film isn't made so, and its structure may differ.", "known_errors": "At three sites in r²SCAN with a whole hole, a 3×3×3 mesh in place of the four k-points changed the cross-section by 1% on average, and moved the edge and peaks by at most 0.1 eV, though a faint peak can come or go. No larger cell was tried, and no second code has repeated a spectrum.", "lab_check": "Six measured peaks of crystalline β-Ga₂O₃, In₂O₃ and Mg(OH)₂ were compared with our nearest ones. On the scale that we had fixed beforehand, from the highest peaks of ZnO and MgO, r²SCAN's with a whole hole were 1.0 eV off on average, or 30% of the peaks' spacing, which misses our bar of 15%. That matched different peaks of MgO, so after seeing the spectra we set the scale here on ZnO alone. On it the miss is 0.5 eV (15%) with a whole hole in either functional, which is no fresh test. Half a hole does as well on the oxides, but gives no separate first peak in the hydroxide. The heights weren't checked, and we found no measured spectrum of a film like these or of a defect.", "series": "O K edges: added H atoms in amorphous In–Ga oxide (In:Ga = 1:5)", "cell": {"name": "cell 4, site 106", "atoms_with_no_defect": "In12 Ga60 O108", "side_Å": 13.06, "film's_density_g/cm³": 5.5}, "charge": "+1", "hydrogen_is": "a hydroxyl", "atoms_within_4_Å_of_the_defect_or_described_below,_by_their_numbers_in_this_cell,_xyz_in_Å": "H 180: 0.00 0.00 0.00; O 133: 0.80 0.27 0.49; O 77: -1.91 -0.21 -0.78; Ga 49: 2.09 -0.63 -0.55; Ga 62: -2.16 -0.48 1.09; Ga 46: 0.45 2.16 1.14; O 106: -1.79 1.45 1.11; O 90: 1.38 -0.10 -2.24; O 96: -0.14 2.56 -0.61; Ga 22: -1.84 1.71 -1.00; O 173: -0.81 -0.98 2.46; O 124: 1.85 -2.38 -0.43; Ga 59: 0.83 -0.32 3.03; O 99: -2.16 -2.34 0.74; O 160: 0.63 1.55 2.93; In 7: 0.75 1.90 -2.71; O 109: -1.27 1.49 -2.82; Ga 24: -2.60 -1.29 -2.11; O 101: 2.35 2.59 1.06; O 171: 2.52 -0.80 2.57; O 179: 3.69 0.34 -0.58; Ga 27: -1.28 -2.82 2.41", "O": "atom 133", "is": "a hydroxyl's O", "neighbours_(and_how_many_O_each_metal_has)": "Ga at 1.89 Å (4 O), Ga at 2.03 Å (6 O); H at 0.974 Å", "from_the_defect_Å": 0.97, "in_the_perfect_film": "Ga at 1.80 Å (4 O), Ga at 1.90 Å (5 O), Ga at 2.10 Å (5 O)", "moved_from_there_Å": 0.31, "initial-state_shift_in_r²SCAN_eV": 0.83, "of_which_the_change_from_the_perfect_film_eV": 1.31, "absorption_in_the_perfect_film": {"cross-section_in_Mb_at_every_0.5_eV_from_528_eV": {"r²SCAN, whole hole": "0.00 0.00 0.00 0.00 0.00 0.01 0.03 0.10 0.18 0.29 0.45 0.71 0.93 0.89 0.66 0.63 0.72 0.75 0.81 0.92 1.00 1.08 1.12 1.01 0.81 0.67 0.59 0.55 0.46 0.34 0.28 0.26 0.25 0.25 0.25 0.27 0.31 0.36 0.39 0.40 0.39", "r²SCAN, half a hole": "0.00 0.00 0.00 0.00 0.00 0.02 0.05 0.09 0.14 0.24 0.39 0.58 0.81 0.82 0.69 0.69 0.69 0.66 0.75 0.89 1.02 1.16 1.35 1.39 1.23 1.04 0.91 0.82 0.63 0.50 0.42 0.37 0.33 0.30 0.29 0.32 0.37 0.40 0.43 0.46 0.45", "LAK, whole hole": "0.00 0.00 0.00 0.00 0.00 0.01 0.04 0.11 0.20 0.30 0.48 0.72 0.89 0.82 0.65 0.65 0.71 0.72 0.77 0.88 0.96 1.01 1.05 0.97 0.78 0.65 0.59 0.55 0.45 0.34 0.28 0.26 0.25 0.25 0.25 0.27 0.32 0.36 0.38 0.39 0.37"}, "peaks_in_eV_(and_Mb)": {"r²SCAN, whole hole": "534.2 (0.96), 538.9 (1.12)", "r²SCAN, half a hole": "534.3 (0.85), 539.3 (1.41)", "LAK, whole hole": "534.1 (0.90), 539.0 (1.05)"}, "edge_eV": {"r²SCAN, whole hole": 532.32, "r²SCAN, half a hole": 532.52, "LAK, whole hole": 532.26}, "mean_energy_eV": {"r²SCAN, whole hole": 538.79, "r²SCAN, half a hole": 539.29, "LAK, whole hole": 538.78}}, "absorption_with_the_defect": {"cross-section_in_Mb_at_every_0.5_eV_from_528_eV": {"r²SCAN, whole hole": "0.00 0.00 0.00 0.00 0.00 0.00 0.00 0.00 0.00 0.01 0.03 0.09 0.19 0.38 0.74 1.25 1.56 1.37 1.06 0.96 0.91 0.86 0.88 0.89 0.95 1.04 0.92 0.73 0.59 0.50 0.50 0.57 0.56 0.46 0.41 0.34 0.28 0.29 0.30 0.29 0.27", "r²SCAN, half a hole": "0.00 0.00 0.00 0.00 0.00 0.00 0.00 0.00 0.00 0.01 0.04 0.07 0.12 0.21 0.36 0.59 0.81 0.88 0.92 1.10 1.19 1.15 1.04 1.01 1.14 1.27 1.26 1.14 0.93 0.76 0.73 0.80 0.78 0.65 0.53 0.42 0.37 0.37 0.38 0.36 0.36", "LAK, whole hole": "0.00 0.00 0.00 0.00 0.00 0.00 0.00 0.00 0.00 0.01 0.04 0.10 0.20 0.41 0.77 1.24 1.50 1.33 1.02 0.92 0.86 0.81 0.82 0.85 0.90 1.00 0.95 0.76 0.59 0.49 0.49 0.56 0.55 0.46 0.40 0.35 0.29 0.29 0.31 0.29 0.27"}, "peaks_in_eV_(and_Mb)": {"r²SCAN, whole hole": "536.0 (1.57), 540.5 (1.04), 543.7 (0.58)", "r²SCAN, half a hole": "538.0 (1.19), 540.7 (1.28), 543.7 (0.81)", "LAK, whole hole": "536.0 (1.51), 540.6 (1.00), 543.7 (0.57)"}, "edge_eV": {"r²SCAN, whole hole": 534.21, "r²SCAN, half a hole": 534.65, "LAK, whole hole": 534.14}, "mean_energy_eV": {"r²SCAN, whole hole": 539.56, "r²SCAN, half a hole": 540.47, "LAK, whole hole": 539.58}}, "change_from_the_perfect_film_eV": {"edge": {"r²SCAN, whole hole": 1.89, "r²SCAN, half a hole": 2.13, "LAK, whole hole": 1.88}, "mean energy": {"r²SCAN, whole hole": 0.78, "r²SCAN, half a hole": 1.18, "LAK, whole hole": 0.8}}, "run_times": ["r²SCAN ground state, with core levels and field gradients, in VASP, 2 runs (180 to 181 atoms): 645 to 686 s each on 16 vCPUs (Intel Xeon).", "r²SCAN single point with a core hole, and its absorption at that density, in VASP, 2 runs (180 to 181 atoms): 1,915 to 3,226 s each on 16 vCPUs (AMD EPYC).", "r²SCAN single point with half a core hole, and its absorption at that density, in VASP, 2 runs (180 to 181 atoms): 2,122 to 3,209 s each on 16 vCPUs (AMD EPYC).", "LAK single point with a core hole, and its absorption at that density, in VASP, 2 runs (180 to 181 atoms): 2,453 to 2,500 s each on 16 vCPUs (AMD EPYC).", "LAK ground state, with core levels and field gradients, in VASP, 2 runs (180 to 181 atoms): 755 to 1,383 s each on 16 vCPUs (AMD EPYC, Intel Xeon)."]}